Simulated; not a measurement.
{"material": "AlN with Zn on 16.7% of the cation sites and Si on 16.7% of the cation sites, as a (0001) film at +3% biaxial strain", "series": ["AlN with 8 X on cation sites and 8 Si on cation sites, in a cell of 48 formula units, as a film at +3% strain: the element X changes", "AlN with 8 Zn on cation sites and 8 X on cation sites, in a cell of 48 formula units, as a film at +3% strain: the element X changes", "AlN with n Zn on cation sites and n Si on cation sites, in a cell of 48 formula units, as a film at +3% strain: the number n changes", "AlN with 8 Zn on cation sites and 8 Si on cation sites, in a cell of 48 formula units, as a film: the strain changes"], "method": "Plane-wave PAW DFT in our DFT code, with static nuclei, in a neutral periodic cell of 48 formula units, Al32Zn8Si8N48. Structures were searched with the learned potential PET-MAD, which also proposed the steps, and relaxed on r²SCAN+rVV10's forces at the k-point (¼, ¼, ¼). Values in r²SCAN, PBEsol and LDA are each relaxed again in that functional, on its own lattice, and HSE06's are single points on the r²SCAN+rVV10 structures. Energies, gaps and charges are taken on four k-points that include Γ, after a search for lower electronic states, which also tries spin in the main method, and in the others if the gap is narrow. A gap is between the last filled and the first empty level there, a defect's included. The smooth cutoff is centred at 570 eV, or 510 eV in HSE06. The film is a bulk cell with no surfaces, whose plane is held at this strain from the same composition's stress-free wurtzite phase (positive is tensile). Its height is free. The cations are in one fixed quasi-random arrangement. Coordinations are Hoppe's effective ones, with their weighted bond lengths. The layered structure is the wurtzite's own cell, relaxed with each column's mean buckling held at zero, so it needn't be a minimum. Two cells' levels are lined up by the mean electrostatic potential at their N atoms. There is no vibrational, surface or interface energy.", "known_errors": ["The checks against measurements give mean differences, for r²SCAN+rVV10 unless another method is named. Our marks were set beforehand. A value's is in brackets, and changes between compositions or stresses have to be within 50% of their size, with 80% going the right way.", "The lattice constant a, against AlScN and GaScN films: 0.8% off on 13 values (mark 1%); the changes are 31% off; 9 of 9 go the right way. This met our marks.", "The ratio c/a, against AlScN, AlBN, GaScN and ZnMgO films: 0.9% off on 20 values (mark 1.5%); the changes are 33% off; 12 of 12 go the right way. This met our marks.", "The HSE06 gap, against AlScN, AlBN, AlYN and ZnMgO films: 12% off on 13 values (mark 10%); the changes are 39% off; 7 of 8 go the right way. This missed our marks.", "The dopant's share past which rock salt is lower than wurtzite, against where it first appears in films: 33% off on 4 values (mark 25%). This missed our marks. It's 49% against 35 to 40% in AlScN, 37% against 58% in ZnMgO, and 19% against 30% in AlCrN.", "Other dopants weren't checked, nor the effects of vacancies or strain.", "VASP's r²SCAN+rVV10 differs by 1% on 7 energies (of 339 meV per formula unit on average).", "In undoped crystals, on 33 energies (of 350 meV per formula unit on average), the differences from the RPA are 3% for r²SCAN+rVV10, 5% for r²SCAN, 9% for PBEsol, 6% for LDA and 4% for HSE06.", "A doped cell's stress-free phases are searched twice, the second time harder. So a lower form may remain.", "Another quasi-random arrangement of the dopants changed 36 energies between phases by 5% on average, and 27 meV per formula unit at most."], "energy_over_the_wurtzite_phase_meV_per_formula_unit": {"layered hexagonal (held flat)": {"r²SCAN+rVV10": 320.6, "r²SCAN": 328.3, "PBEsol": 283.6, "LDA": 288.0, "HSE06": 323.2, "methods_agree_on_the_sign": "yes"}}, "lowest_of_these": {"r²SCAN+rVV10": "wurtzite", "r²SCAN": "wurtzite", "PBEsol": "wurtzite", "LDA": "wurtzite", "HSE06": "wurtzite"}, "changes": {"from": "AlN with Zn on 16.7% of the cation sites and Si on 16.7% of the cation sites, as a (0001) film at 0% biaxial strain", "the layered hexagonal (held flat) phase's energy over the wurtzite phase's, in meV per formula unit": {"r²SCAN+rVV10": -188.9, "r²SCAN": -182.8, "PBEsol": -186.5, "LDA": -196.0, "HSE06": -187.1, "methods_agree_on_the_sign": "yes"}, "the wurtzite phase's gap, in eV": {"r²SCAN+rVV10": -0.16, "r²SCAN": -0.16, "PBEsol": -0.13, "LDA": -0.15, "HSE06": -0.18, "methods_agree_on_the_sign": "yes"}, "the wurtzite phase's last filled and first empty levels, in eV": {"HSE06": [-0.1, -0.28]}}, "phases": {"wurtzite": {"search": "PET-MAD relaxed 17 starts, of which 17 kept this phase, and r²SCAN+rVV10 refined 1.", "r²SCAN+rVV10": {"a_A": 3.191, "c_A": 4.911, "c_over_a": 1.539, "mean_u": 0.387, "least_and_most_buckling_of_a_column_A": [0.44, 0.67], "volume_per_cation_site_A3": 21.65, "by_element": {"Al": {"coordination": 3.9, "bond_A": 1.908, "bader_charge_e": 2.5}, "Zn": {"coordination": 3.8, "bond_A": 2.04, "bader_charge_e": 1.11}, "Si": {"coordination": 3.9, "bond_A": 1.786, "bader_charge_e": 3.13}, "N": {"coordination": 3.7, "bond_A": 1.891, "bader_charge_e": -2.37}}, "mean_stress_in_the_plane_GPa": 12.3}, "r²SCAN": {"a_A": 3.196, "c_A": 4.92}, "PBEsol": {"a_A": 3.198, "c_A": 4.914}, "LDA": {"a_A": 3.172, "c_A": 4.875}, "gap_eV": {"r²SCAN+rVV10": 2.93, "r²SCAN": 2.94, "PBEsol": 2.38, "LDA": 2.61, "HSE06": 3.79}}, "layered hexagonal (held flat)": {"r²SCAN+rVV10": {"a_A": 3.191, "c_A": 4.354, "c_over_a": 1.364, "mean_u": 0.5, "least_and_most_buckling_of_a_column_A": [0.0, 0.0], "volume_per_cation_site_A3": 19.2, "by_element": {"Al": {"coordination": 3.9, "bond_A": 1.884, "bader_charge_e": 2.52}, "Zn": {"coordination": 4.0, "bond_A": 1.992, "bader_charge_e": 1.15}, "Si": {"coordination": 3.7, "bond_A": 1.766, "bader_charge_e": 3.16}, "N": {"coordination": 3.7, "bond_A": 1.867, "bader_charge_e": -2.4}}, "mean_stress_in_the_plane_GPa": -12.1}, "r²SCAN": {"a_A": 3.196, "c_A": 4.366}, "PBEsol": {"a_A": 3.198, "c_A": 4.358}, "LDA": {"a_A": 3.172, "c_A": 4.315}, "gap_eV": {"r²SCAN+rVV10": 2.79, "r²SCAN": 2.81, "PBEsol": 2.19, "LDA": 2.36, "HSE06": 3.69}, "last_filled_and_first_empty_levels'_shifts_from_the_wurtzite_phase_eV": {"HSE06": [0.83, 0.73]}}}, "r²SCAN+rVV10_structure_of_the_wurtzite_phase": {"cell_A": [[9.573, 0.0, 0.0], [0.0, 11.054, 0.0], [0.0, 0.0, 9.823]], "fractional_positions": {"Al": "0.9986 0.9943 0.9995; 0.1689 0.2483 0.0003; 0.0031 0.1652 0.2496; 0.0009 0.9973 0.5012; 0.1699 0.2488 0.5041; 0.0012 0.1658 0.7496; 0.1636 0.4162 0.7451; 0.9943 0.6660 0.2465; 0.1689 0.9176 0.2488; 0.0048 0.5010 0.5017; 0.9986 0.6662 0.7485; 0.1663 0.9131 0.7497; 0.3306 0.1640 0.2473; 0.4966 0.4198 0.2474; 0.4966 0.2488 0.5025; 0.3308 0.5023 0.0007; 0.4987 0.7470 0.9957; 0.5021 0.9230 0.2522; 0.5035 0.7551 0.5015; 0.5013 0.9151 0.7534; 0.8357 0.2527 0.9967; 0.6658 0.1691 0.2497; 0.6659 0.0023 0.5004; 0.8346 0.2467 0.5014; 0.6631 0.1695 0.7504; 0.8357 0.4176 0.7462; 0.6678 0.4999 0.9971; 0.8289 0.9197 0.2532; 0.6641 0.5007 0.5022; 0.8337 0.7540 0.5008; 0.6679 0.6662 0.7502; 0.8332 0.9195 0.7506", "Zn": "0.1685 0.4111 0.2503; 0.3396 0.9993 0.9956; 0.3371 0.0015 0.5055; 0.3368 0.1639 0.7508; 0.5019 0.4144 0.7490; 0.3364 0.6703 0.7452; 0.6661 0.0013 0.9987; 0.8233 0.7547 0.9967", "Si": "0.0019 0.4993 0.9999; 0.1704 0.7434 0.9991; 0.1578 0.7500 0.5001; 0.4994 0.2562 0.0042; 0.3344 0.6623 0.2498; 0.3282 0.4962 0.5052; 0.8343 0.4181 0.2502; 0.6682 0.6652 0.2557", "N": "0.9989 0.9965 0.1947; 0.1642 0.2413 0.1898; 0.0009 0.1657 0.4421; 0.1737 0.4233 0.4529; 0.0026 0.0006 0.6926; 0.1551 0.2553 0.6938; 0.0007 0.1651 0.9455; 0.1568 0.4222 0.9479; 0.9800 0.5014 0.1825; 0.1761 0.7397 0.1863; 0.0072 0.6670 0.4397; 0.1533 0.8958 0.4376; 0.9984 0.5020 0.6916; 0.1536 0.7505 0.6756; 0.0207 0.6533 0.9483; 0.1526 0.8915 0.9450; 0.3332 0.9964 0.2049; 0.5021 0.2554 0.1888; 0.3329 0.1784 0.4369; 0.4880 0.4287 0.4416; 0.3314 0.9860 0.7063; 0.5093 0.2473 0.6857; 0.3453 0.1860 0.9593; 0.4984 0.4142 0.9643; 0.3405 0.5143 0.1936; 0.5009 0.7343 0.2021; 0.3200 0.6628 0.4356; 0.5119 0.9108 0.4395; 0.3238 0.4977 0.6795; 0.5129 0.7513 0.6866; 0.3239 0.6683 0.9536; 0.5034 0.9032 0.9428; 0.6680 0.0050 0.2057; 0.8332 0.2654 0.1940; 0.6676 0.1728 0.4404; 0.8371 0.4194 0.4302; 0.6683 0.0034 0.6936; 0.8346 0.2518 0.6945; 0.6582 0.1919 0.9464; 0.8464 0.4250 0.9440; 0.6771 0.5043 0.2007; 0.8198 0.7451 0.2095; 0.6667 0.6639 0.4342; 0.8341 0.9175 0.4464; 0.6805 0.5048 0.6883; 0.8351 0.7494 0.6930; 0.6546 0.6568 0.9416; 0.8411 0.9214 0.9378"}}, "run_times": ["one phase's search with PET-MAD, and its r²SCAN+rVV10 relaxations in our DFT code (96 atoms): 139 s on 4 vCPUs (AMD EPYC).", "one phase's search with PET-MAD, and its r²SCAN+rVV10 relaxations in our DFT code (96 atoms): 171 s on 8 vCPUs (AMD EPYC).", "one phase's r²SCAN+rVV10 relaxations in our DFT code as a clamped film, with starts and steps from PET-MAD (96 atoms): 107 s on 8 vCPUs (Intel Xeon).", "one route's r²SCAN+rVV10 relaxations and elastic bands in our DFT code, with starts and steps from PET-MAD (96 atoms): 622 s on 8 vCPUs (AMD EPYC 9755).", "r²SCAN+rVV10 single points in our DFT code, with a search for lower electronic states and Bader charges (96 atoms): 363 s on 8 vCPUs (AMD EPYC 9755).", "the phases, bands and saddle relaxed again in r²SCAN, in our DFT code, with steps from PET-MAD (96 atoms): 424 s on 8 vCPUs (AMD EPYC 9755).", "r²SCAN single points in our DFT code, with a search for lower electronic states (96 atoms): 76 s on 8 vCPUs (AMD EPYC 9755).", "the phases, bands and saddle relaxed again in PBEsol, in our DFT code, with steps from PET-MAD (96 atoms): 525 s on 8 vCPUs (AMD EPYC 9755).", "PBEsol single points in our DFT code, with a search for lower electronic states (96 atoms): 39 s on 8 vCPUs (AMD EPYC 9755).", "the phases, bands and saddle relaxed again in LDA, in our DFT code, with steps from PET-MAD (96 atoms): 437 s on 8 vCPUs (AMD EPYC 9755).", "LDA single points in our DFT code, with a search for lower electronic states (96 atoms): 54 s on 8 vCPUs (AMD EPYC 9755).", "HSE06 single points in our DFT code, with a search for lower electronic states (96 atoms): 23 s on one H100."]}